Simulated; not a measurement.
{"formula": "Cs", "space_group": "Im-3m", "property": "relaxed structure and ground state", "method": {"name": "vdW-DF-cx", "program": "VASP 6.6.1", "in_general": "The crystal is relaxed with density functional theory in VASP, a plane-wave PAW code, using vdW-DF-cx, a nonlocal van der Waals functional, with spin. DFT starts from a learned potential's guess (PET-MAD or PET-OMat) where that lies near the starting structure, and from the starting structure too where the guess goes far. A few collinear magnetic orders are tried wherever a moment survives, and the relaxation keeps the starting symmetry unless such an order lowers it. All this is at 0 K, for perfectly ordered crystals, without zero-point energy, spin–orbit coupling or a Hubbard U. VASP gives the energies, forces and stresses, and our own optimiser moves the atoms and the cell, with the stress corrected for the finite cutoff."}, "caution": "Some of these results are doubtful; see the notes after them.", "values": {"volume_Å3_per_atom": 109.82, "density_g_per_cm3": 2.01, "formation_energy_eV_per_atom": -0.002, "band_gap_eV": 0.0, "magnetic_order": "ferromagnetic", "net_spin_moment_μB_per_formula_unit": 0.17, "largest_atomic_spin_moment_μB": 0.07}, "structure": {"cell": {"a": 6.034}, "sites": [["Cs", "2a", 0, 0, 0]], "relaxed_in": "vdW-DF-cx", "starting_structure": "a measured one from the Crystallography Open Database", "before_relaxation": {"space_group": "Im-3m", "cell": {"a": 6.067}, "sites": [["Cs", "2a", 0, 0, 0]]}}, "measured": ["Measured at 78 K: a = 6.067 Å (Barrett, Acta Crystallographica, 1956; COD 9011011). The relaxed volume is 1.6% smaller."], "notes_on_the_results": {"notes": ["Relaxed Cs: space group Im-3m, 1 atom in the primitive cell, 109.82 Å³ per atom, 2.01 g/cm³", "Neighbours: Cs has 8 Cs at 5.23 Å [cube].", "Formation energy: −0.002 eV per atom, from bcc Cs (space group Im-3m).", "Magnetism: undecided, since the lowest states are too close to rank with confidence. The results here are for one of them, which is ferromagnetic, with a net moment of 0.17 μB per formula unit (μ₀M = 0.018 T). The moments within atomic spheres, whose radii are about 0.4 of each atom's shortest bond and so grow with it, are Cs 0.07 μB. DFT often gives a metal weak moments that the real one lacks, so these may not be real.", "This is the lowest state found from two collinear starts. On the structure relaxed from parallel spins, rougher runs with fewer k-points give the states these energies in meV per Cs: parallel, 0; no moments, +3.9. With each relaxed and with the full k-points, the best other state lies 2.4 meV per Cs higher.", "Band gap (vdW-DF-cx): none, so it is a metal. The density of states at the Fermi level, averaged over about 0.1 eV, is 1.29 per eV per atom. Its spin polarisation is 12%, in favour of the majority spin."]}, "run_times": {"this_calculation": ["VASP, vdW-DF-cx single point, 3 runs (1 atom, light settings): from 11 s (8×8×8 k-mesh) to 18 s (8×8×8 k-mesh, spin-polarised) on 16 vCPUs (Intel Xeon), summing to 47 s.", "The learned potential PET-OMat, finite-difference Hessian to precondition DFT's relaxation, 4 runs (1 atom): 8 s each on 4 vCPUs (AMD EPYC), summing to 32 s.", "VASP, vdW-DF-cx relaxation, 4 runs (1 atom): from 54 s (10×10×10 k-mesh, 3 steps) to 1.8 min (8×8×8 k-mesh, spin-polarised, 4 steps) on 16 vCPUs (Intel Xeon), summing to 5.3 min.", "VASP, vdW-DF-cx single point with band energies (1 atom, 10×10×10 k-mesh, bands at 50 k-points, spin-polarised): 50 s on 16 vCPUs (Intel Xeon).", "Together these used 1.9 vCPU-hours."]}}